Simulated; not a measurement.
{"formula": "Y2AgF7", "space_group": "R-3m", "property": "band gap", "method": {"name": "HSE06, without phonons or spin–orbit coupling, but for the values that name the coupling", "program": "dft", "known_error": "In our tests on ten ionic halides to which it gave 4 to 6 eV, HSE06 was 1.1 to 2.6 eV narrower than the measured band gap."}, "notes": ["The change that spin–orbit coupling makes to the gap is from HSE06 made self-consistent with it.", "Coordinates of k are in the reciprocal axes of the conventional cell."], "structure": {"cell": {"a": 3.937, "c": 32.615}, "sites": [["Ag", "3a", 0, 0, 0], ["Y", "6c", 0, 0, 0.4331], ["F", "3b", 0, 0, 0.5], ["F", "6c", 0, 0, 0.0848], ["F", "6c", 0, 0, 0.2194], ["F", "6c", 0, 0, 0.3672]], "relaxed_in": "r²SCAN", "starting_structure": "a calculated one, made by putting other elements into a structure from the Materials Project or the Crystallography Open Database and relaxing it with the learned potential PET-OMat"}, "values": {"band_gap_eV": 4.7, "gap_type": "direct", "valence_top_at": "Γ", "conduction_bottom_at": "Γ", "least_direct_gap_eV": 4.7, "band_gap_with_spin_orbit_eV": 4.56, "least_direct_gap_with_spin_orbit_eV": 4.56}, "ground_state": {"method": "r²SCAN", "program": "dft", "energy_above_hull_meV_per_atom": 64, "band_gap_eV": 3.13, "magnetic_order": "none"}, "notes_on_the_results": {"notes": ["The valence bands are as high at the zone-boundary point k = (0, 0, 1.5), to within 0.01 eV."]}, "run_times": {"this_property": ["HSE06 single point with band energies (10 atoms, 49 k-points, bands at 3 k-points): 12 s on 16 vCPUs (AMD EPYC).", "r²SCAN+SOC single point with band energies (10 atoms, 49 k-points, with a search for the band edges over many further k-points): 7 s on 16 vCPUs (AMD EPYC).", "HSE06+SOC single point with band energies (10 atoms, 49 k-points, bands at 1 k-point): 67 s on 16 vCPUs (AMD EPYC).", "Together these used 23 vCPU-minutes."]}}